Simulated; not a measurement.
{"formula": "TlAuH2Cl8", "space_group": "P-1", "property": "band gap", "method": {"name": "HSE06, without phonons or spin–orbit coupling, but for the values that name the coupling", "program": "dft", "known_error": "In our one test on a compound with trivalent Cu, Ag or Au, the mixed-valent AgO, HSE06's gap was a few tenths of an eV narrower than the measured one, though it often overstates other metals' gaps between d levels."}, "notes": ["If this gap lies between the filled and the empty d levels of Au, excitations within that shell can absorb light far below it.", "The change that spin–orbit coupling makes to the gap is from HSE06 made self-consistent with it.", "In our tests on five halides of Tl or Pb, HSE06's gap with the coupling was 0.4 to 1.0 eV narrower than the measured one.", "Coordinates of k are in the reciprocal axes of the conventional cell."], "structure": {"cell": {"a": 6.655, "b": 6.68, "c": 7.605, "alpha": 66.6, "beta": 88.78, "gamma": 73.4}, "sites": [["Tl", "1a", 0, 0, 0], ["Au", "1g", 0, 0.5, 0.5], ["H", "2i", 0.3873, 0.9983, 0.749], ["Cl", "2i", 0.0619, 0.4271, 0.8198], ["Cl", "2i", 0.1398, 0.9675, 0.298], ["Cl", "2i", 0.3431, 0.288, 0.5077], ["Cl", "2i", 0.4096, 0.8086, 0.9096]], "relaxed_in": "r²SCAN+rVV10", "starting_structure": "a calculated one from the Alexandria database"}, "values": {"band_gap_eV": 2.88, "gap_type": "indirect", "valence_top_at": "zone-boundary point k = (0.5, 0, 0)", "conduction_bottom_at": "zone-boundary point k = (0.5, 0.5, 0)", "least_direct_gap_eV": 2.91, "least_direct_gap_at": "zone-boundary point k = (0.5, 0, 0)", "band_gap_with_spin_orbit_eV": 2.9, "gap_type_with_spin_orbit": "indirect, but nearly direct", "least_direct_gap_with_spin_orbit_eV": 2.93}, "ground_state": {"method": "r²SCAN+rVV10", "program": "dft", "energy_above_hull_meV_per_atom": 10, "band_gap_eV": 1.86, "band_gap_with_spin_orbit_eV": 1.87, "magnetic_order": "none"}, "notes_on_the_results": {"notes": ["In hindsight, the test on AgO probably shows no error of HSE06's."]}, "run_times": {"this_property": ["HSE06 single point with band energies, 2 runs (12 atoms): 17 s (18 k-points, bands at 2 k-points) and 45 s (36 k-points, bands at 7 k-points) on 16 vCPUs (Intel Xeon).", "HSE06+SOC single point with band energies (12 atoms, 18 k-points, bands at 2 k-points): 2.3 min on 16 vCPUs (Intel Xeon).", "Together these used 54 vCPU-minutes."]}}